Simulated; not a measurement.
{"step": "Mo(CH2CHCH2)4* → Mo(CH2CHCH2)3* + CH2CHCH2*", "covered_by": "O*, 20 in the cell, or 11.4 a nm²", "face": "Mo(110)", "about": "Part of a network of reactions for the thermal atomic layer deposition of Mo on itself. The slab was cut from the crystal at rev-vdW-DF2's lattice (a = 3.149 Å), and is 6.7 Å thick, with its lowest 50% of atoms held. In rev-vdW-DF2's tests of this slab with Cl, CO and an adatom, a finer k-mesh than the energies' moved an energy of adsorption by up to 0.03 eV (1.5%), a wider cell (where the site was the same) by 0.02 eV (0.8%), and more held layers by 0.02 eV (0.9%), where the percentages are of those energies' mean size. ", "method": "Plane-wave PAW DFT in our DFT code. rev-vdW-DF2 made the structures and vibrations, from starts that learned potentials proposed, and r²SCAN+rVV10, optB88-vdW and RPBE are single points on those structures. optB88-vdW is close kin to rev-vdW-DF2, so their agreement shows little. RPBE has no dispersion, so it binds large fragments too weakly, to the slab and to each other. A star marks what is adsorbed. Energies are electronic, with no zero-point energy unless they say so. PET-MAD ran with D3 dispersion. The slab is Mo100, with its lowest 50 atoms held, in a cell of 1.75 nm² by 27.5 Å, with a dipole correction. Its k-mesh is 2×2 shifted for structures and 3×3 for energies, which are extrapolated from a Gaussian smearing of 0.2 eV. Each energy had a search for lower electronic states. rev-vdW-DF2's also tested for a magnet, and the other methods have spin only where it found one. In a bond or a structure the slab's atoms are marked (s) and the layer's (l), and z is from the slab's highest atom under the layer alone. Atoms count as bonded within 1.22 times the sum of their covalent radii plus 0.1 Å, and hollows of different stacking aren't told apart. Wavenumbers are with the slab held still, so by the reduced mass the stretch of a bond to one of its atoms is too low, by up to about half where that atom is much the lighter. The layer is held still too, so the stretch of a heavy atom's bond to one of its light atoms can be several times too low. The layer's copies are spectators, and whatever the equation names is added to them. Every structure has that same count, which stay whole on the slab but are arranged anew, and its energy is taken against the layer alone, as its own search arranged it, which needn't be the lowest way. What is added can squeeze the spectators into the rest of a small cell, which can cost more than on a wide face at this coverage. Only a metal atom that is added, bare or in a complex, may bond to spectators, and not if one of its ligands is their like. Any other bond to one counts as another species, and so as another step. Whether such a layer would form, or last at a process's temperature, isn't tested here. Each reactant and product is at its lowest found, in a cell of its own with the whole layer. But Mo(CH2CHCH2)4* was sought by landing the free molecule, so a lower form may lie behind a barrier. A path may pass through such a form, and the values still count from the given one.", "the_layer_alone_in_rev-vdW-DF2": {"copies_by_their_bonds": {"O to 3 Mo": 16, "O to 4 Mo": 4}}, "search": "The learned potential PET-MAD began 32 scans, tried tops in 80 further arrangements of the spectators, and refined the lowest. DFT tried 3 of its lowest paths, and a lower one may exist. Moves between sites, of the spectators too, are taken to be faster than the step.", "known_errors": ["Against 15 barriers of small molecules on Ru, Rh, Ir and NiAl, derived from measurements (three are those of functionals that match molecular beams, one of them RPBE), the mean absolute error was 0.41 eV (46% of the mean size) in rev-vdW-DF2, 0.50 (55%) in r²SCAN+rVV10, 0.35 (39%) in optB88-vdW and 0.16 (18%) in RPBE. On average rev-vdW-DF2 put the 7 from the gas 0.56 eV (77%) too low, the 5 splittings on the surface 0.29 eV (31%) too low and the 3 recombinations 0.28 eV (22%) too high. In rev-vdW-DF2, 29 differences between them of over 0.2 eV (0.87 on average) were 58% off, and 86% had the right sign. So rev-vdW-DF2 missed our pass mark (0.2 eV and 25%, with differences under 50% off and 85% right in sign). RPBE met it. Trends between faces are barely tested. No measured case had a halogen, a precursor or a large ligand, or was on Mo or a silicide.", "In all 26 whole reactions that were checked against tabulated enthalpies (of metal halides, carbonyls and RuO₄), all four methods put the way from the gaseous precursor to the film too far uphill, by a mean 1.6 to 1.9 eV a molecule (47% to 57% of the mean size). Their spread doesn't show this error, and how it's shared among the steps is unknown.", "That check is of clean faces. Among spectators only two values were checked, water's binding among O on Ru and CO's barrier to burning among O on Rh (with 0.44 of a layer, against the measured 0.5), and the mean absolute error was 0.18 eV (20% of the mean size) in rev-vdW-DF2, 0.33 (37%) in r²SCAN+rVV10, 0.18 (21%) in optB88-vdW and 0.27 (30%) in RPBE. These are too few for a pass.", "A lower arrangement may exist. A fragment that is no step's reactant has seldom had such a start.", "Of 161 random states and tops on covered faces, a search twice as long from another seed found one lower by over 0.1 eV for 29 (18%), by 1.12 eV at most, and only a higher one for 25. It found one for 1 of the 2 that had none.", "In 14 random cases with no spin in the narrower cells, VASP's r²SCAN+rVV10 gave the saddles' heights over their two ends within 0.008 eV of this program's on average (1.0% of their mean size), and 0.04 eV at worst."], "outcome": "The top is a saddle that was converged on DFT's forces, with a negative curvature along its mode. DFT relaxations from its two sides gave the structures before and after it. Those could stop at 0.05 eV/Å, so either may be a shelf and no true minimum.", "top_above_the_reactants_eV": {"covered": {"r²SCAN+rVV10": 1.47, "optB88-vdW": 1.88, "RPBE": 2.99}, "clean": {"rev-vdW-DF2": 0.66, "r²SCAN+rVV10": 0.64, "optB88-vdW": 0.55, "RPBE": 0.44}}, "top_above_the_free_molecule_eV": {"covered": {"r²SCAN+rVV10": 0.13, "optB88-vdW": 0.65, "RPBE": 3.59, "signs": "agree"}, "clean": {"rev-vdW-DF2": -1.75, "r²SCAN+rVV10": -2.31, "optB88-vdW": -1.61, "RPBE": 0.17}}, "rise_of_the_top_from_the_clean_face_eV": {"r²SCAN+rVV10": 2.44, "optB88-vdW": 2.26, "RPBE": 3.42, "signs": "agree"}, "rates": {"about": "By transition-state theory, at kT/h over the highest in free energy of the top and the two sides, with no tunnelling, diffusion or count of equivalent paths. Where two fragments meet, a constant is per site, and is to be multiplied by both coverages. The adsorbate's atoms vibrate harmonically on a rigid slab, with imaginary modes and those under 50 cm⁻¹ raised to that, which understates the entropy of what is loosely bound. They leave out the layer's own vibrations and the entropy of its arrangements. The products apart have no energy here, so no rise to them is counted.", "°C": [200, 300, 400], "forward": {"rev-vdW-DF2_zero_point_change_to_the_top_eV": -0.23, "rev-vdW-DF2_prefactor_over_the_top_at_300_°C_per_s": "1.2e+12", "log10_rate_constant_per_s": {"rev-vdW-DF2": [-3.3, -0.6, 1.3], "r²SCAN+rVV10": [-1.2, 1.1, 2.8], "optB88-vdW": [-5.5, -2.4, -0.2], "RPBE": [-17.3, -12.2, -8.5], "range": [16.1, 13.3, 11.3], "range_without_RPBE": [4.3, 3.5, 3.0]}}, "from_the_gas": {"about": "Of an ideal gas that is trapped at every collision, and then either leaves or takes this step, on 15 sites a nm². It assumes a free way to where the path begins, which may be a ready hole in the layer, so the real chance may be orders of magnitude lower.", "collisions_per_site_and_s_at_10_Pa": [5000.0, 4500.0, 4200.0], "log10_chance_per_collision_if_the_way_in_is_free": {"rev-vdW-DF2": [-9.9, -9.0, -8.2], "r²SCAN+rVV10": [-4.7, -4.7, -4.6], "optB88-vdW": [-10.3, -9.3, -8.5], "RPBE": [-41.6, -35.1, -30.5], "range": [36.9, 30.4, 25.9], "range_without_RPBE": [5.6, 4.6, 3.9]}}}, "in_rev-vdW-DF2": {"apart": {"Mo(CH2CHCH2)4*": "C to 1 Mo (×3)"}, "along_the_path": {"before": {"eV_against_the_top_on_the_structures_mesh": -0.6, "parting_Mo1–C10_Å": 2.3, "bonded": "C to 2 Mo (×2); C to 1 Mo; H to 1 Mo (×3); C to 3 Mo (×2); Mo to a spectator's O"}, "top": {"eV_against_the_top_on_the_structures_mesh": 0.0, "parting_Mo1–C10_Å": 3.11, "bonded": "C to 2 Mo (×2); C to 1 Mo (×2); C to 3 Mo; H to 1 Mo; Mo to a spectator's O"}, "after": {"eV_against_the_top_on_the_structures_mesh": -0.79, "parting_Mo1–C10_Å": 4.32, "bonded": "C to 1 Mo (×4); C to 3 Mo; C to 2 Mo; Mo to a spectator's O"}}, "at_the_top": {"bonds_to_the_slab_Å": {"C2–Mo(s)": [2.39, 2.67], "C5–Mo(s)": [2.27], "C7–Mo(s)": [2.26, 2.47, 2.48], "C13–Mo(s)": [2.6], "H14–Mo(s)": [2.12], "C15–Mo(s)": [2.31, 2.5]}, "own_bonds_Å": {"Mo1–C5": 2.24, "C2–C5": 1.46, "Mo1–C7": 2.39, "C5–C7": 1.49, "Mo1–H8": 1.89, "C7–H8": 1.19, "C10–C13": 1.37, "C13–C15": 1.48, "Mo1–C18": 2.26, "Mo1–C21": 2.28, "C18–C21": 1.42, "Mo1–C23": 2.26, "C21–C23": 1.41, "Mo1–C26": 2.27, "Mo1–C29": 2.26, "C26–C29": 1.41, "Mo1–C31": 2.27, "C29–C31": 1.41}, "bader_charge_e": -0.44, "bader_charges_e": {"Mo1": 1.39, "C2": -0.34, "C5": -0.34, "C7": -0.47, "C10": -0.08, "C13": -0.19, "C15": -0.38, "C18": -0.23, "C21": -0.09, "C23": -0.19, "C26": -0.18, "C29": -0.09, "C31": -0.16}, "work_function_eV": {"the_layer_alone": 6.07, "with_it": 4.62}, "wavenumbers_cm-1": "126i 47 67 88 96 108 124 134 143 172 189 200 233 260 268 301 316 331 334 339 352 370 381 392 437 444 496 501 531 554 566 573 583 656 660 708 711 751 776 791 799 888 899 899 914 917 922 929 942 948 958 976 977 999 1010 1023 1036 1040 1117 1120 1169 1179 1194 1195 1219 1233 1241 1306 1352 1371 1383 1385 1393 1444 1455 1467 1481 1482 1488 2079 2467 2805 2857 2933 2956 2988 3014 3015 3018 3022 3044 3059 3071 3086 3095 3107 3113 3120 3144", "to_the_nearest_spectators_Å": ["Mo1–O(l) 2.52", "H17–O(l) 2.02", "H9–O(l) 2.05", "H8–O(l) 2.06"], "structure_Å": "Mo1 0.00 0.00 3.58; C2 2.26 -2.24 1.96; H3 3.27 -1.94 2.29; H4 2.03 -3.24 2.35; C5 1.21 -1.24 2.17; H6 0.19 -1.65 1.98; C7 1.49 0.15 1.72; H8 0.99 1.03 2.34; H9 2.54 0.37 2.01; C10 -1.08 -2.91 3.35; H11 -1.38 -2.26 4.17; H12 -0.30 -3.65 3.52; C13 -1.82 -2.90 2.19; H14 -1.91 -3.93 1.71; C15 -2.88 -1.89 1.95; H16 -2.70 -1.01 2.58; H17 -3.88 -2.28 2.18; C18 -2.02 0.41 4.50; H19 -2.45 -0.27 5.24; H20 -2.66 0.63 3.64; C21 -1.13 1.43 4.94; H22 -0.86 1.53 5.98; C23 -0.48 2.18 3.93; H24 0.30 2.90 4.19; H25 -1.02 2.42 3.01; C26 0.70 -1.40 5.22; H27 -0.06 -1.86 5.86; H28 1.39 -2.11 4.75; C29 1.12 -0.09 5.54; H30 0.72 0.43 6.40; C31 1.95 0.55 4.59; H32 2.19 1.61 4.72; H33 2.72 -0.03 4.08; Mo(s) 1.24 -1.54 -0.08; Mo(s) 3.91 -1.65 -0.05; Mo(s) 0.30 1.02 0.00; Mo(s) 3.02 0.92 -0.06; Mo(s) -1.64 -1.45 0.05; Mo(s) -0.81 -3.91 -0.10; Mo(s) -4.38 -1.08 0.13; O(l) -1.12 0.21 1.32; O(l) -5.31 -2.81 0.86; O(l) 4.36 -0.04 1.14; O(l) 0.64 2.68 1.18"}}, "notes": ["Mo(CH2CHCH2)4* is bound differently on the clean face (C to 3 Mo (×3); C to 1 Mo (×2); H to 1 Mo (×3); C to 2 Mo), so the two faces' values are of unlike states.", "The two faces' tops are bound in unlike ways, so their difference includes a change of path.", "In RPBE the reactant lies above the free molecule at this structure, so barriers and rates from that state mean little there."], "run_times": ["a search for a fragment's layers with the learned potential PET-MAD (137 atoms): 3,365 s on 16 vCPUs (AMD EPYC).", "anneals by molecular dynamics, and relaxations with a learned potential, and not DFT (120 atoms): 127 s on one shared H100.", "relaxations with a learned potential, and not DFT (120 atoms): 2 s on one shared H100.", "rev-vdW-DF2 relaxation of a slab in our DFT code, 4 runs (120 atoms): 97 to 181 s each on 16 vCPUs (AMD EPYC).", "rev-vdW-DF2 single point on a slab in our DFT code, with a search for lower electronic states, 2 runs (120 atoms): 64 to 420 s each on 16 vCPUs (AMD EPYC).", "a search for a fragment's poses with the learned potential PET-MAD (133 atoms): 1,931 s on 16 vCPUs (AMD EPYC).", "a search for a step's saddles with the learned potential PET-MAD, 2 runs (133 to 153 atoms): 2,760 to 3,512 s each on 16 vCPUs (AMD EPYC).", "a search for a fragment's poses among spectators with the learned potential PET-MAD (153 atoms): 899 s on 16 vCPUs (Intel Xeon).", "rev-vdW-DF2 search for a saddle and its ends in our DFT code, with the learned potential PET-MAD choosing the steps (153 atoms): 14,025 s on 16 vCPUs (Intel Xeon).", "a run of our DFT code that needed more memory, 7 runs (120 to 153 atoms): 266 to 3,103 s each on 16 vCPUs (AMD EPYC, Intel Xeon).", "rev-vdW-DF2 single point on a slab in our DFT code, with a search for lower electronic states, 2 runs (120 to 153 atoms): 310 to 880 s each on 32 vCPUs (AMD EPYC, Intel Xeon).", "r²SCAN+rVV10 single point on a slab in our DFT code, with a search for lower electronic states, 2 runs (120 to 153 atoms): 423 to 533 s each on 16 vCPUs (AMD EPYC).", "optB88-vdW single point on a slab in our DFT code, with a search for lower electronic states, 2 runs (120 to 153 atoms): 142 to 151 s each on 16 vCPUs (AMD EPYC).", "RPBE single point on a slab in our DFT code, with a search for lower electronic states, 2 runs (120 to 153 atoms): 119 to 152 s each on 16 vCPUs (AMD EPYC).", "rev-vdW-DF2 force constants of an adsorbate by finite differences in our DFT code, 6 runs (153 atoms): 1,551 to 4,149 s each on 32 vCPUs (AMD EPYC, Intel Xeon)."]}